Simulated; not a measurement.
{"formula": "Mo5Re24", "space_group": "I-43m", "property": "optical response and colour of a metal", "method": {"name": "r²SCAN", "program": "dft", "known_error": "In our tests on 21 metals, its reflectance near 633 nm missed the measured one by 4 percentage points in the median, but by 19 to 28 in copper, TiN and AuAl₂, and in an earlier test by 38 in VN."}, "notes": ["The spectrum is that of independent particles, without local fields or spin–orbit coupling. The free electrons' damping isn't calculated, but taken as 0.1 eV. The transitions between bands are smeared by 0.1 eV, and their lifetimes, which would smooth peaks and dips, are left out.", "A reflectance is a flat surface's at normal incidence, and the colour is that of its mirror reflection in daylight. They and ε are means over polarisations. The film is free-standing and has that mean ε, and the sunlight is AM1.5G. The sphere is far smaller than the wavelength, and a value for a range is a mean over photon energy.", "The lowest plasmon is taken as the first energy at which ε₁ rises through zero with an ε₂ under 2, or under 5 if that zero is sharp."], "structure": {"cell": {"a": 9.578}, "sites": [["Mo", "2a", 0, 0, 0], ["Mo", "8c", 0.1799, 0.1799, 0.1799], ["Re", "24g", 0.091, 0.091, 0.7154], ["Re", "24g", 0.1416, 0.1416, 0.457]], "relaxed_in": "r²SCAN", "starting_structure": "a calculated one from the Materials Project"}, "values": {"unscreened_plasma_energy_of_free_electrons_eV": 1.89, "lowest_plasmon_eV": null, "interband_onset_eV": null, "reflectance_percent": {"450 nm": 58, "550 nm": 61, "633 nm": 63, "650 nm": 63}, "permittivity_at_633_nm": {"ε1": 1.9, "ε2": 39}, "interband_ε2": {"0.5 eV": 107, "0.75 eV": 74, "1 eV": 72, "1.25 eV": 55, "1.5 eV": 42, "2 eV": 37, "3 eV": 24, "5 eV": 18}, "colour_CIELAB": {"L*": 82, "a*": 0, "b*": 3, "C*": 3}, "sunlight_absorbed_by_an_opaque_piece_percent": 36, "daylight_through_a_10_nm_film_percent": 12, "absorption_of_a_small_sphere_in_water_um2_per_um3": {"400 to 700 nm": 8.7, "700 to 1350 nm": 2.9}, "mean_interband_ε2_from_800_to_2500_nm": 67}, "ground_state": {"method": "r²SCAN", "program": "dft", "energy_above_hull_meV_per_atom": 0, "magnetic_order": "none"}, "notes_on_the_results": {"notes": ["The mean ε₁ first rises through zero at 0.65 eV, but with an ε₂ of 83 that is too damped to count as a plasmon. The mean ε has no plasmon up to 24 eV.", "The mean ε₂ of the transitions between bands is already over 1 at 0.3 eV, the lowest energy that is looked at, so no onset is given.", "The absorption of a small sphere of it in water has no strong, clear peak between 0.5 and 5 eV, but rises to 29 μm² per μm³ by 5 eV. The sphere's plasmon needs ε₁ near −3.5 and a small ε₂."]}, "run_times": {"this_property": ["r²SCAN single point with independent-particle optics (29 atoms, 6×6×6 k-mesh, 494 bands, k·p interpolation between the k-points): 2.1 min on 16 vCPUs (Intel Xeon)."]}}